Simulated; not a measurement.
{"material": "amorphous Ta₀.₉Y₀.₁O₂.₄ on GaN", "family": "amorphous insulators on GaN and silicon carbide", "design": {"channel": "GaN", "host": "Ta", "guest": "Y", "share": 0.1, "nitrogen": 0}, "what": "one cell of amorphous Ta₀.₉Y₀.₁O₂.₄", "formula": "Ta27Y3O72", "method": "Quenched from the melt with the learned potential PET-MAD, which also gave the vibrations, and relaxed with its cell in r²SCAN (our DFT code). The gap with vibrations is from one snapshot, so its difference from the gap at rest is noisy. A gap is at Γ. It passes over one filled level for every 20 anions, and up to as many empty ones that are spread over fewer than ten atoms. The optical permittivity is from r²SCAN in VASP.", "check_against_measurements": {"summary": "Barriers for holes were compared with 18 photoemission values from three groups, mostly of simple oxides on GaN. A change of insulator within one group's values was 0.63 eV off, against 1.03 eV for predicting no change, but among the metal oxides alone it was hardly better than predicting no change. Barriers for electrons failed the same check (1.6 eV off, no better than no change), and oxynitrides, the interface's own dipole and the other properties are unchecked.", "properties": {"barrier for holes": {"bar": "missed, with an error in a change of 0.63 eV, where 0.5 was allowed and predicting no change gives 1.03", "least_change_taken_as_resolved": "0.65 eV"}}, "failed": {"barrier for electrons": "an error in a change of 1.63 eV, against a bar of 0.50 and 1.60 for predicting no change"}}, "known_limit": "Against 12 measured cases on GaN and SiC, ten of this method's conduction edges were within about 0.8 eV, as often high as low. MgO's was about 3 eV too low, and that of an oxide of Al and Ti 1.5 eV too high. So a change in the barrier for electrons between insulators was no better than predicting none.", "caveats": ["By our own rule, a cell is partly crystallised if its cations' strongest Bragg peak is over half a perfect crystal's. Glassy ones have 0.15 to 0.4 of it, and some lie between.", "The hybrid's gaps of these glasses can miss those of real films by about 2 eV either way. Silica's is 9.9 eV against a measured 8.9 (Afanas'ev and Stesmans, 2000), and MgO's barriers on GaN are 2.3 eV for holes and 0.1 for electrons, against a measured 1.2 and 2.8 (Supardan and colleagues, 2019)."], "quench_ps": 14.1, "partly_crystallised": false, "density_g_cm3": 6.74, "optical_permittivity_zz": 3.927, "gap_ev": {"r2scan": 4.0, "hse06": 5.075, "dielectric_dependent_pbe0": 5.886, "dielectric_dependent_pbe0_with_vibrations": 5.661}, "cations": {"Ta": {"anions_around": 5.593, "median_bond_angstrom": 1.952}, "Y": {"anions_around": 6.0, "median_bond_angstrom": 2.248}}, "largest_force_left_ev_angstrom": 0.116, "structure_from_learned_potential": {"lattice_angstrom": [[11.665, 0.0, 0.0], [0.0, 11.665, 0.0], [0.0, 0.0, 11.665]], "sites_fractional": [["O", 0.355, 0.9123, 0.4653], ["Ta", 0.0813, 0.4558, 0.1868], ["Ta", 0.4967, 0.8264, 0.8319], ["O", 0.9002, 0.2364, 0.467], ["Ta", 0.5484, 0.9807, 0.1036], ["O", 0.0966, 0.2461, 0.8895], ["O", 0.2558, 0.4528, 0.2282], ["Ta", 0.7603, 0.253, 0.0294], ["O", 0.7371, 0.121, 0.6706], ["O", 0.2377, 0.7133, 0.5191], ["Ta", 0.9991, 0.1151, 0.5007], ["O", 0.6132, 0.8879, 0.5054], ["O", 0.9749, 0.5501, 0.1073], ["O", 0.4825, 0.8349, 0.3066], ["O", 0.3888, 0.0152, 0.1254], ["Ta", 0.2361, 0.0415, 0.1684], ["O", 0.334, 0.2368, 0.9851], ["O", 0.0599, 0.5322, 0.3334], ["Ta", 0.224, 0.7777, 0.9746], ["O", 0.4018, 0.7827, 0.7], ["O", 0.0741, 0.8069, 0.3757], ["Ta", 0.0332, 0.2443, 0.0346], ["O", 0.1075, 0.1075, 0.0859], ["O", 0.9274, 0.9478, 0.1599], ["O", 0.8522, 0.7959, 0.015], ["O", 0.9246, 0.2574, 0.708], ["O", 0.1457, 0.1672, 0.5223], ["O", 0.4137, 0.4595, 0.0845], ["O", 0.7861, 0.8705, 0.6478], ["O", 0.2161, 0.963, 0.3022], ["Ta", 0.2361, 0.8131, 0.3886], ["O", 0.2617, 0.1956, 0.2191], ["Y", 0.3067, 0.0753, 0.583], ["O", 0.6323, 0.8535, 0.1492], ["O", 0.6891, 0.3234, 0.584], ["O", 0.0698, 0.7196, 0.9426], ["O", 0.8858, 0.6836, 0.4981], ["Y", 0.0733, 0.368, 0.7237], ["O", 0.0061, 0.322, 0.2047], ["Ta", 0.939, 0.8708, 0.3053], ["O", 0.5599, 0.95, 0.7343], ["O", 0.8197, 0.8776, 0.4057], ["O", 0.8982, 0.7311, 0.2312], ["O", 0.7684, 0.975, 0.8893], ["O", 0.5557, 0.0458, 0.2745], ["Y", 0.5873, 0.5305, 0.0192], ["Ta", 0.6225, 0.2049, 0.25], ["O", 0.2036, 0.8986, 0.0716], ["O", 0.1636, 0.089, 0.7628], ["Ta", 0.7187, 0.5939, 0.7842], ["Ta", 0.8939, 0.9573, 0.9973], ["O", 0.6271, 0.7435, 0.8404], ["Ta", 0.7486, 0.3063, 0.4393], ["O", 0.0279, 0.4971, 0.837], ["O", 0.2552, 0.3229, 0.7401], ["Ta", 0.0818, 0.9511, 0.7373], ["O", 0.9746, 0.0203, 0.6331], ["O", 0.6938, 0.1589, 0.3942], ["Ta", 0.9557, 0.5464, 0.457], ["O", 0.9971, 0.0247, 0.374], ["O", 0.5852, 0.5247, 0.8365], ["O", 0.8937, 0.1242, 0.014], ["O", 0.2144, 0.862, 0.8243], ["O", 0.4817, 0.6712, 0.1071], ["Ta", 0.8437, 0.6538, 0.0898], ["Ta", 0.3559, 0.5884, 0.1828], ["O", 0.1591, 0.3613, 0.0653], ["O", 0.6552, 0.3641, 0.061], ["Ta", 0.244, 0.7623, 0.6737], ["O", 0.0081, 0.9467, 0.8883], ["Ta", 0.5068, 0.9651, 0.4175], ["Ta", 0.7151, 0.9801, 0.7354], ["O", 0.8372, 0.4508, 0.417], ["Ta", 0.2699, 0.2006, 0.834], ["Ta", 0.0276, 0.6508, 0.8048], ["Ta", 0.3355, 0.3155, 0.129], ["O", 0.6391, 0.3523, 0.3277], ["O", 0.057, 0.7862, 0.6961], ["O", 0.379, 0.1235, 0.7527], ["O", 0.3794, 0.7595, 0.9263], ["Ta", 0.7385, 0.7669, 0.5179], ["O", 0.4648, 0.0994, 0.4903], ["O", 0.7739, 0.2227, 0.1943], ["Ta", 0.5753, 0.7147, 0.2515], ["O", 0.784, 0.4468, 0.7467], ["O", 0.872, 0.673, 0.7822], ["O", 0.2778, 0.7102, 0.2805], ["O", 0.7168, 0.236, 0.8685], ["Ta", 0.7725, 0.2842, 0.7254], ["O", 0.4724, 0.2627, 0.1934], ["O", 0.7689, 0.5842, 0.9571], ["O", 0.1973, 0.6318, 0.752], ["O", 0.4712, 0.5956, 0.3019], ["O", 0.1979, 0.9223, 0.6146], ["O", 0.6684, 0.7008, 0.3854], ["O", 0.8966, 0.3368, 0.0049], ["O", 0.6334, 0.1169, 0.08], ["O", 0.2448, 0.6458, 0.0727], ["O", 0.6902, 0.6573, 0.6297], ["O", 0.7006, 0.6249, 0.1631], ["O", 0.5173, 0.9387, 0.9522], ["O", 0.0268, 0.4894, 0.5831]]}, "structure_after_r2scan": {"lattice_angstrom": [[11.877, 0.142, -0.15], [0.142, 11.379, 0.793], [-0.15, 0.793, 11.551]], "sites_fractional": [["O", 0.3615, 0.841, 0.4592], ["Ta", 0.1105, 0.4767, 0.176], ["Ta", 0.5007, 0.824, 0.8628], ["O", 0.8883, 0.2288, 0.4304], ["Ta", 0.5405, 0.9693, 0.1281], ["O", 0.1233, 0.2582, 0.8995], ["O", 0.2772, 0.4264, 0.2385], ["Ta", 0.7678, 0.2171, 0.0342], ["O", 0.7334, 0.1303, 0.67], ["O", 0.2155, 0.7114, 0.5695], ["Ta", 0.0001, 0.1111, 0.4612], ["O", 0.6003, 0.8795, 0.5109], ["O", 0.9828, 0.5592, 0.098], ["O", 0.4827, 0.8421, 0.2753], ["O", 0.3778, 0.016, 0.1326], ["Ta", 0.2228, 0.0134, 0.1584], ["O", 0.3569, 0.2839, 0.9527], ["O", 0.0805, 0.5262, 0.3211], ["Ta", 0.216, 0.7628, 0.9774], ["O", 0.3988, 0.7999, 0.7287], ["O", 0.062, 0.7498, 0.3908], ["Ta", 0.0749, 0.2522, 0.0568], ["O", 0.0751, 0.0852, 0.0944], ["O", 0.9599, 0.897, 0.158], ["O", 0.8317, 0.7853, 0.0298], ["O", 0.9234, 0.2521, 0.7151], ["O", 0.1393, 0.1742, 0.4554], ["O", 0.415, 0.4754, 0.082], ["O", 0.7996, 0.8846, 0.6029], ["O", 0.2063, 0.9294, 0.3058], ["Ta", 0.2272, 0.774, 0.4065], ["O", 0.2328, 0.1928, 0.152], ["Y", 0.2947, 0.1338, 0.5659], ["O", 0.6494, 0.8413, 0.159], ["O", 0.708, 0.3542, 0.566], ["O", 0.0388, 0.7761, 0.9539], ["O", 0.8731, 0.6781, 0.4963], ["Y", 0.0385, 0.3989, 0.7343], ["O", 0.0427, 0.329, 0.1988], ["Ta", 0.9328, 0.843, 0.3139], ["O", 0.5904, 0.924, 0.752], ["O", 0.7926, 0.8694, 0.3687], ["O", 0.8936, 0.6849, 0.2602], ["O", 0.8241, 0.9346, 0.8438], ["O", 0.5596, 0.0418, 0.2835], ["Y", 0.5932, 0.5179, 0.0301], ["Ta", 0.6238, 0.208, 0.24], ["O", 0.201, 0.8908, 0.0681], ["O", 0.1696, 0.1512, 0.7267], ["Ta", 0.7349, 0.5742, 0.8017], ["Ta", 0.9159, 0.9326, 0.9929], ["O", 0.5996, 0.702, 0.9006], ["Ta", 0.7484, 0.3219, 0.4181], ["O", 0.0305, 0.5476, 0.822], ["O", 0.227, 0.3954, 0.724], ["Ta", 0.0968, 0.0054, 0.7459], ["O", 0.9869, 0.0476, 0.6168], ["O", 0.6693, 0.1781, 0.4046], ["Ta", 0.9584, 0.5624, 0.4201], ["O", 0.9906, 0.9875, 0.372], ["O", 0.6109, 0.4911, 0.8473], ["O", 0.826, 0.0551, 0.0216], ["O", 0.2136, 0.9063, 0.8327], ["O", 0.474, 0.6742, 0.1264], ["Ta", 0.8384, 0.6363, 0.1072], ["Ta", 0.3678, 0.5715, 0.2125], ["O", 0.1787, 0.3976, 0.0462], ["O", 0.6575, 0.3294, 0.0731], ["Ta", 0.2449, 0.8001, 0.6946], ["O", 0.0189, 0.0125, 0.8825], ["Ta", 0.4858, 0.9404, 0.412], ["Ta", 0.7357, 0.968, 0.7122], ["O", 0.8477, 0.4618, 0.3806], ["Ta", 0.2741, 0.2604, 0.8098], ["Ta", 0.0053, 0.7063, 0.8161], ["Ta", 0.3401, 0.3239, 0.1055], ["O", 0.6544, 0.3698, 0.2855], ["O", 0.0579, 0.8299, 0.7029], ["O", 0.3769, 0.2003, 0.7148], ["O", 0.368, 0.7675, 0.9513], ["Ta", 0.735, 0.7631, 0.5148], ["O", 0.4221, 0.0713, 0.4642], ["O", 0.7781, 0.1777, 0.2042], ["Ta", 0.5832, 0.704, 0.2517], ["O", 0.8182, 0.4497, 0.7493], ["O", 0.8514, 0.7048, 0.803], ["O", 0.2812, 0.6707, 0.3127], ["O", 0.7228, 0.2416, 0.8689], ["Ta", 0.7753, 0.2844, 0.718], ["O", 0.4623, 0.254, 0.1949], ["O", 0.7787, 0.558, 0.9789], ["O", 0.1984, 0.6897, 0.8297], ["O", 0.483, 0.5608, 0.3223], ["O", 0.2175, 0.9606, 0.6165], ["O", 0.6491, 0.6875, 0.4032], ["O", 0.9162, 0.2793, 0.0156], ["O", 0.6167, 0.1107, 0.0841], ["O", 0.2166, 0.6293, 0.0994], ["O", 0.69, 0.6649, 0.6538], ["O", 0.6917, 0.6058, 0.1752], ["O", 0.5148, 0.933, 0.9725], ["O", 0.0178, 0.4815, 0.5546]]}, "run_times": ["r²SCAN and HSE06 on the channel's crystal in our DFT code (4 atoms): 11 s on 16 vCPUs (Intel Xeon).", "melt, quench and vibrations of the glass with PET-MAD, 6 runs (102 atoms): 2,096 to 2,597 s each on 4 vCPUs (AMD EPYC).", "r²SCAN relaxation of the glass in our DFT code, 6 runs (102 atoms): 348 to 755 s each on 16 vCPUs (AMD EPYC).", "levels of the glass in our DFT code, once with HSE06 and twice with dielectric-dependent PBE0, 6 runs (102 atoms): 241 to 563 s each on 16 vCPUs (AMD EPYC).", "melt and quench of the insulator on the channel with PET-MAD, 10 runs (279 atoms): 862 to 1,894 s each on 16 vCPUs (AMD EPYC, Intel Xeon).", "r²SCAN relaxation of the stack in our DFT code, 10 runs (369 atoms): 432 to 1,360 s each on 16 vCPUs (AMD EPYC, Intel Xeon)."]}